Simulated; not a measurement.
{"subject": "A step of wet etching: the Si–Si bond of Si(OH)F–Si on an edge of a ten-atom cage cut from silicon and capped with H, as on a (100) face, attacked in water by ClO⁻, as an oxidant, with 3 further water molecules", "context": "The cluster is a free molecule that stands for one site of silicon, with no lattice to hold it. The etchant is met in alkaline hypochlorite. Clusters and etchants are crossed systematically, so this needn't be a workable etch, and one step's rate isn't a film's etch rate.", "cluster_smiles": "O[Si:1]1(F)[SiH]2[SiH2][SiH]3[SiH2][SiH]([SiH2]2)[SiH2][SiH:2]1[SiH2]3", "etchant_smiles": "[O-:3][Cl:4]", "numbered_atoms": "1 is the centre, 2 leaves it, and 3 or an atom like it attacks, and parts from 4. Protons on N, O, S and halogens are free to move, so the names are of the starting forms.", "total_charge": -1, "method": {"search": "A learned potential (OrbMol-v2), with a correction for the solvent that we fitted to DFT, searched at random for the complexes, intermediates and saddles, with protons passing directly or by way of the other molecules. It kept only paths on which the named etchant breaks the named bond, though a water may bind the centre too, and which leave the cluster's other bonds whole. So an attack by another of the molecules, on another bond or on a capping group may be faster. Most of that search ran on a quicker network that we taught to copy the potential, which then refined the lowest. All structures are closed shells, so no path by way of radicals, or of the solid's own electrons and holes, was searched.", "structures_and_vibrations": "B3LYP-D4 in PySCF, in a C-PCM continuum of water with SMD's radii (but at least 2 Å for metals), then converged the lowest candidates, followed each saddle downhill to both its ends by relaxations in short steps, and gave the vibrations, by differences of its forces. Its basis is def2-SVP on H to F, and def2-TZVP on heavier atoms without the main groups' f functions, with diffuse functions on N, chalcogens and halogens. Every structure, vibration and energy here is from DFT or beyond. ", "energies": "Final energies are single points by PySCF, in the def2-TZVPD basis with density fitting, in SMD's continuum of water at 25 °C, with SMD18's radii for Br and I and at least 2 Å for each metal. Elements past Kr have def2's scalar-relativistic core potentials, and there is no other relativity, no spin–orbit coupling and no counterpoise correction. The second continuum is C-PCM, with 1.2 times the van der Waals radii (1.32 Å for H, and at least 2.4 Å for metals) and no surface tensions. The values in a vacuum are on the same structures. There most ions with two or more negative charges don't bind their last electrons, which only the basis holds in. CCSD(T) is a composite estimate of its basis limit in a vacuum, with ωB97M-V's solvation energy added: Hartree–Fock in quadruple zeta, MP2's correlation extrapolated from triple and quadruple zeta (both by PySCF), and Psi4's DLPNO-CCSD(T) less its local MP2 in triple zeta, with its normal cut-offs, but for a tight one on pairs and looser ones on triples. The bases are jun-cc-pV(n+d)Z for H, B to F and Al to Cl, cc-pwCVnZ for the d block, and aug-cc-pwCVnZ less its highest diffuse shell for the heavier p block, with core potentials from Cu on. The d block's outer cores and the heavier p block's d shells are correlated, and other cores are frozen. On 14 small reactions of ours, the local approximation was 0.014 eV (0.6% of their mean size) from canonical CCSD(T) on average, and at most 0.04 eV (3%), and bound every complex a little too weakly.", "charges_and_bond_orders": "Charges, Wiberg's bond orders (both in intrinsic atomic orbitals) and frontier levels are ωB97M-V's in SMD. Atoms are numbered by their lines in that point's own structure, and angles are in degrees.", "free_energies": "A free energy adds to each method's energy the zero-point and thermal terms of a rigid rotor and harmonic oscillator, with Grimme's free-rotor entropy for soft modes, at 1 mol/L. Each state is the lowest arrangement that was found for it, with no symmetry number or entropy of conformers, so values are for one bond. Changes of conformer and of hydrogen bonds, the moves of protons away from an intermediate's centre or within the reactants' and products' complexes, and a metal's uptake of water are all taken to be fast.", "barriers_and_rates": "The barrier is the largest rise in free energy along the path, from the separate reactants, their complex, or any intermediate that is reached before that rise's top. B3LYP-D4, with estimated thermal terms, judges which minima off the path are so reached. But where such a minimum seemed deep enough to raise the barrier, and its way in lay within about 30 kJ/mol of that top, ωB97M-V at 25 °C settles it for all methods. Every method's barrier is along the path that is lowest by ωB97M-V, which needn't be its own lowest. Rates are Eyring's, with no tunnelling or recrossing. The continuum is that of pure water at 25 °C at every temperature, which is a rough stand-in for a hot or concentrated bath, and its own entropy is counted in the energy. Bringing molecules together costs a gas's entropy here, so a barrier from the separate reactants probably grows too fast with temperature, by roughly 15 kJ/mol in 100 K, and these rates give no reliable activation energy."}, "known_errors": "These calculations missed their check against measurements, in every method. On 31 measured rates of molecules in water, ωB97M-V's barriers are 13 kJ/mol (17%) off on average, which is over a hundredfold in rate. It orders 49 of 53 clearly different pairs of molecules' rates rightly, but its differences are about as far off as the measured ones are large. Against 19 etch rates of Si, Ge and their compounds, each taken as one site's barrier, it's 27 kJ/mol (30%) off, and orders only 16 of 21 clear pairs rightly, so it doesn't predict selectivities. Its 22 activation energies are 30 kJ/mol (51%) too low on average. No molecule tested an oxidation, fluoride's attack on Si, or any bond of Si or Ge but Si–O, and nothing tested HfO₂, ZrO₂, a low-k film or any III–V compound but AlN. For Si–Si and Si–H bonds, ωB97M-V's barriers are 4 kJ/mol (5%) off on average against five etch rates of silicon, in baths with no oxidant. The products' complex is the lowest oxidised form that was found, which may lie further steps beyond the last saddle. The search sought only the transfer of the oxidant's O, and not of its Cl, which may be much faster. In our own tests, three new searches in place of the one, with an earlier and less thorough way of following them up, moved 102 barriers by 4 kJ/mol (6%) on average, 13 of them by over 10, and by at most 26. Converging and vibrating the structures again in a triple-zeta basis on every atom moved 21 smaller cases' barriers by 1.2 kJ/mol (1.4%) on average, and by at most 4. The forces leave out the grid's response. Adding it, on a finer grid, moved 34 structures' free energies by 0.3 kJ/mol on average (0.4% of a typical barrier), and by at most 3.", "separate_reactants": {"about": "The zero of every level is the cluster alone at 1 mol/L, and the etchant together with its waters at 1 mol/L, each in the continuum.", "cluster": {"centre": "Si2", "centre's_charge": 1.17, "centre's_neighbours": [{"atoms": "Si2–Si11", "group": "SiH(Si)(Si), which leaves", "length_ang": 2.345, "bond_order": 0.93, "charge": -0.03}, {"atoms": "Si2–O1", "group": "OH", "length_ang": 1.651, "bond_order": 0.8, "charge": -0.89, "hydrogen_bonds_accepted": 0, "angle_from_the_leaving_atom": 107}, {"atoms": "Si2–F3", "group": "F", "length_ang": 1.641, "bond_order": 0.6, "charge": -0.59, "hydrogen_bonds_accepted": 0, "angle_from_the_leaving_atom": 108}, {"atoms": "Si2–Si4", "group": "SiH(Si)(Si)", "length_ang": 2.351, "bond_order": 0.92, "charge": -0.05, "angle_from_the_leaving_atom": 113}], "highest_filled_eV": -9.118, "lowest_empty_eV": 0.292}, "etchant_with_its_waters": {"molecules": "OCl⁻ + 3 H₂O", "highest_filled_eV": -9.177, "imaginary_modes_counted_as_real_per_cm": ["35i"]}}, "mechanism": "oxidation in several steps", "lowest_path_found": [{"point": "the reactants' complex", "molecules": "Si₁₀H₁₄OF⁻ + HOCl + 3 H₂O", "free_energy_at_25_C_kJ_per_mol": {"ωB97M-V": 8.7, "PBE0-D3(BJ)": 5.1, "r²SCAN-D4": 2.9, "LC-ωPBE-D3(BJ)": 9.5, "ωB97M-V in C-PCM": 8.9}, "energy_without_thermal_terms_by_ωB97M-V_kJ_per_mol": -60.2, "centre": "Si2", "centre's_charge": 1.18, "centre's_neighbours": [{"atoms": "Si2–Si11", "group": "SiH(Si)(Si), which leaves", "length_ang": 2.362, "bond_order": 0.89, "charge": -0.06}, {"atoms": "Si2–O1", "group": "O", "length_ang": 1.601, "bond_order": 0.94, "charge": -0.99, "hydrogen_bonds_accepted": 3, "angle_from_the_leaving_atom": 113}, {"atoms": "Si2–F3", "group": "F", "length_ang": 1.655, "bond_order": 0.57, "charge": -0.6, "hydrogen_bonds_accepted": 0, "angle_from_the_leaving_atom": 105}, {"atoms": "Si2–Si4", "group": "SiH(Si)(Si)", "length_ang": 2.366, "bond_order": 0.89, "charge": -0.06, "angle_from_the_leaving_atom": 110}]}, {"point": "held point 1", "what": "No lower saddle was found for this part, in which Si2–O13 forms. In its place this is the structure relaxed with Si11–O13 held apart, from which DFT falls to this part's other end when it's let go. But that descent doesn't close the held bond, and stops with those atoms still 2.79 Å apart.", "force_left_on_that_bond_eV_per_ang": 0.08, "free_energy_at_25_C_kJ_per_mol": {"ωB97M-V": 21.6, "PBE0-D3(BJ)": 34.7, "r²SCAN-D4": 24.6, "LC-ωPBE-D3(BJ)": 31.2, "ωB97M-V in C-PCM": 22.8}, "energy_without_thermal_terms_by_ωB97M-V_kJ_per_mol": -53.5, "centre": "Si2", "centre's_charge": 1.16, "centre's_neighbours": [{"atoms": "Si2–Si11", "group": "SiH(Si)(Si), which leaves", "length_ang": 2.359, "bond_order": 0.9, "charge": -0.04}, {"atoms": "Si2–O1", "group": "OH", "length_ang": 1.662, "bond_order": 0.76, "charge": -0.88, "hydrogen_bonds_accepted": 0, "angle_from_the_leaving_atom": 119}, {"atoms": "Si2–F3", "group": "F", "length_ang": 1.675, "bond_order": 0.53, "charge": -0.62, "hydrogen_bonds_accepted": 0, "angle_from_the_leaving_atom": 98}, {"atoms": "Si2–Si4", "group": "SiH(Si)(Si)", "length_ang": 2.352, "bond_order": 0.91, "charge": -0.01, "angle_from_the_leaving_atom": 113}], "other_changing_bonds": [{"atoms": "Si11–O13", "length_ang": 3.367, "bond_order": 0}]}, {"point": "intermediate 1", "what": "an adduct", "molecules": "Si₁₀H₁₅O₂ClF⁻ + 3 H₂O", "free_energy_at_25_C_kJ_per_mol": {"ωB97M-V": -1.2, "PBE0-D3(BJ)": 10.3, "r²SCAN-D4": -3.1, "LC-ωPBE-D3(BJ)": 11.3, "ωB97M-V in C-PCM": -2.4}, "energy_without_thermal_terms_by_ωB97M-V_kJ_per_mol": -81.6, "centre": "Si2", "centre's_charge": 1.17, "centre's_neighbours": [{"atoms": "Si2–Si11", "group": "SiH(Si)(Si), which leaves", "length_ang": 2.392, "bond_order": 0.83, "charge": -0.03}, {"atoms": "Si2–O1", "group": "OH", "length_ang": 1.697, "bond_order": 0.7, "charge": -0.86, "hydrogen_bonds_accepted": 1, "angle_from_the_leaving_atom": 130}, {"atoms": "Si2–F3", "group": "F", "length_ang": 1.78, "bond_order": 0.42, "charge": -0.64, "hydrogen_bonds_accepted": 1, "angle_from_the_leaving_atom": 89}, {"atoms": "Si2–Si4", "group": "SiH(Si)(Si)", "length_ang": 2.357, "bond_order": 0.89, "charge": -0.03, "angle_from_the_leaving_atom": 112}, {"atoms": "Si2–O13", "group": "O(Cl)", "length_ang": 1.82, "bond_order": 0.5, "charge": -0.7, "hydrogen_bonds_accepted": 1, "angle_from_the_leaving_atom": 82}]}, {"point": "saddle 1", "what": "Between the two ends of its descents, Si11–O13 forms, Si2–Si11 breaks and O13–Cl14 breaks.", "unstable_mode_per_cm": "240i", "that_mode_mostly_changes": ["O13–Cl14", "Si11–O13"], "free_energy_at_25_C_kJ_per_mol": {"ωB97M-V": 15.5, "PBE0-D3(BJ)": 18.0, "r²SCAN-D4": -6.6, "LC-ωPBE-D3(BJ)": 38.2, "ωB97M-V in C-PCM": 13.4}, "energy_without_thermal_terms_by_ωB97M-V_kJ_per_mol": -63.8, "centre": "Si2", "centre's_charge": 1.22, "centre's_neighbours": [{"atoms": "Si2–Si11", "group": "SiH(Si)(Si), which leaves", "length_ang": 2.437, "bond_order": 0.73, "charge": -0.0}, {"atoms": "Si2–O1", "group": "OH", "length_ang": 1.695, "bond_order": 0.7, "charge": -0.87, "hydrogen_bonds_accepted": 1, "angle_from_the_leaving_atom": 134}, {"atoms": "Si2–F3", "group": "F", "length_ang": 1.756, "bond_order": 0.44, "charge": -0.62, "hydrogen_bonds_accepted": 1, "angle_from_the_leaving_atom": 88}, {"atoms": "Si2–Si4", "group": "SiH(Si)(Si)", "length_ang": 2.352, "bond_order": 0.89, "charge": -0.04, "angle_from_the_leaving_atom": 111}, {"atoms": "Si2–O13", "group": "O(Cl)", "length_ang": 1.766, "bond_order": 0.56, "charge": -0.68, "hydrogen_bonds_accepted": 1, "angle_from_the_leaving_atom": 74}], "other_changing_bonds": [{"atoms": "Si11–O13", "length_ang": 2.595, "bond_order": 0.11}, {"atoms": "O13–Cl14", "length_ang": 1.853, "bond_order": 0.83}]}, {"point": "the products' complex", "molecules": "Si₁₀H₁₅O₂F + Cl⁻ + 3 H₂O", "free_energy_at_25_C_kJ_per_mol": {"ωB97M-V": -479.7, "PBE0-D3(BJ)": -457.5, "r²SCAN-D4": -473.0, "LC-ωPBE-D3(BJ)": -468.0, "ωB97M-V in C-PCM": -491.4}, "energy_without_thermal_terms_by_ωB97M-V_kJ_per_mol": -556.1, "centre": "Si2", "centre's_charge": 1.6, "centre's_neighbours": [{"atoms": "Si2–Si11", "group": "SiH(O)(Si)(Si), which leaves", "length_ang": 3.217, "bond_order": 0, "charge": 0.69}, {"atoms": "Si2–O1", "group": "OH", "length_ang": 1.628, "bond_order": 0.78, "charge": -0.91, "hydrogen_bonds_accepted": 1}, {"atoms": "Si2–F3", "group": "F", "length_ang": 1.622, "bond_order": 0.62, "charge": -0.58, "hydrogen_bonds_accepted": 0}, {"atoms": "Si2–Si4", "group": "SiH(Si)(Si)", "length_ang": 2.331, "bond_order": 0.89, "charge": -0.07}, {"atoms": "Si2–O13", "group": "O(Si)", "length_ang": 1.623, "bond_order": 0.74, "charge": -1.0, "hydrogen_bonds_accepted": 0}], "imaginary_modes_counted_as_real_per_cm": ["40i"]}], "barrier": {"at_25_C_kJ_per_mol": {"ωB97M-V": 21.6, "PBE0-D3(BJ)": 34.7, "r²SCAN-D4": 24.6, "LC-ωPBE-D3(BJ)": 38.2, "ωB97M-V in C-PCM": 22.8}, "range_over_the_methods_kJ_per_mol": 16.6, "that_range_as_percent_of_ωB97M-V's_barrier": 77, "by_ωB97M-V_it_runs": "from the separate reactants to held point 1", "its_parts_by_ωB97M-V_kJ_per_mol": {"energy_in_a_vacuum": -131.3, "the_continuum": 77.8, "zero_point_energy": 11.8, "thermal_enthalpy": -2.8, "minus_T_times_entropy": 66.0}, "the_same_rise_by_the_structures'_B3LYP-D4_kJ_per_mol": 37.8}, "rates": [{"celsius": 25, "barrier_by_ωB97M-V_kJ_per_mol": 21.6, "log10_of_the_rate_per_second_with_1_mol_per_L_of_etchant": {"ωB97M-V": 9.0, "PBE0-D3(BJ)": 6.7, "r²SCAN-D4": 8.5, "LC-ωPBE-D3(BJ)": 6.1, "ωB97M-V in C-PCM": 8.8}, "log10_of_the_dilute_rate_constant_from_the_separate_reactants_by_ωB97M-V_L_per_mol_s": 9.0}, {"celsius": 80, "barrier_by_ωB97M-V_kJ_per_mol": 33.2, "log10_of_the_rate_per_second_with_1_mol_per_L_of_etchant": {"ωB97M-V": 8.0, "PBE0-D3(BJ)": 6.0, "r²SCAN-D4": 7.5, "LC-ωPBE-D3(BJ)": 5.4, "ωB97M-V in C-PCM": 7.8}}], "another_path": {"mechanism": "oxidation in one step", "points": ["the reactants' complex", {"point": "saddle 2", "what": "Between the two ends of its descents, Si2–O13 forms, Si11–O13 forms, Si2–Si11 breaks and O13–Cl14 breaks.", "unstable_mode_per_cm": "125i", "that_mode_mostly_changes": ["Si2–O13"], "free_energy_at_25_C_kJ_per_mol": {"ωB97M-V": 34.7, "PBE0-D3(BJ)": 40.7, "r²SCAN-D4": 29.5, "LC-ωPBE-D3(BJ)": 44.6, "ωB97M-V in C-PCM": 31.8}, "energy_without_thermal_terms_by_ωB97M-V_kJ_per_mol": -38.4, "centre": "Si2", "centre's_charge": 1.2, "centre's_neighbours": [{"atoms": "Si2–Si11", "group": "SiH(Si)(Si), which leaves", "length_ang": 2.356, "bond_order": 0.89, "charge": -0.04}, {"atoms": "Si2–O1", "group": "OH", "length_ang": 1.641, "bond_order": 0.8, "charge": -0.92, "hydrogen_bonds_accepted": 0, "angle_from_the_leaving_atom": 119}, {"atoms": "Si2–F3", "group": "F", "length_ang": 1.643, "bond_order": 0.59, "charge": -0.59, "hydrogen_bonds_accepted": 0, "angle_from_the_leaving_atom": 117}, {"atoms": "Si2–Si4", "group": "SiH(Si)(Si)", "length_ang": 2.39, "bond_order": 0.85, "charge": -0.06, "angle_from_the_leaving_atom": 106}, {"atoms": "Si2–O13", "group": "O(Cl)", "length_ang": 2.437, "bond_order": 0.16, "charge": -0.72, "hydrogen_bonds_accepted": 2, "angle_from_the_leaving_atom": 76}], "other_changing_bonds": [{"atoms": "Si11–O13", "length_ang": 2.96, "bond_order": 0}]}, "the products' complex"], "barrier_at_25_C_kJ_per_mol": {"ωB97M-V": 34.7, "PBE0-D3(BJ)": 40.7, "r²SCAN-D4": 29.5, "LC-ωPBE-D3(BJ)": 44.6, "ωB97M-V in C-PCM": 31.8}}, "net_reaction": {"about": "That bond's reaction with the neutral reagent, between separate molecules in the continuum with no explicit water, each at 1 mol/L but for water, which is pure. The path's own products may differ from these, as by taking up water. Against eight measured equilibria, ωB97M-V's net reactions are 28 kJ/mol (109%) too favourable for the four in which HF replaces a borate's OH, and 6 (47%) off on average for the rest.", "smiles": "OCl + O[Si]1(F)[SiH]2[SiH2][SiH]3[SiH2][SiH]([SiH2]2)[SiH2][SiH]1[SiH2]3 >> Cl + O[Si]1(F)O[SiH]2[SiH2][SiH]3[SiH2][SiH]([SiH2]2)[SiH2][SiH]1[SiH2]3", "free_energy_at_25_C_kJ_per_mol": {"ωB97M-V": -432.1, "PBE0-D3(BJ)": -408.3, "r²SCAN-D4": -426.5, "LC-ωPBE-D3(BJ)": -425.0, "CCSD(T)": -433.6, "ωB97M-V in C-PCM": -437.0}, "energy_without_thermal_terms_by_ωB97M-V_kJ_per_mol": -437.3}, "other_saddles_or_held_points": {"about": "These are the structures' own B3LYP-D4 energies, with no thermal terms, above the reactants' complex. None is on the paths above.", "list": [{"between": ["the products' complex", "an intermediate with the bond broken and a new group on the centre"], "is_a_saddle": true, "energy_kJ_per_mol": 31.3, "changing_bonds_ang": ["Si–O 3.07", "O–Cl 1.76"]}, {"between": ["an intermediate with the bond broken and a new group on the centre", "an adduct"], "is_a_saddle": true, "energy_kJ_per_mol": 42.7, "changing_bonds_ang": ["Si–Si 3.08"]}, {"between": ["the reactants' complex", "an adduct"], "is_a_saddle": true, "energy_kJ_per_mol": 45.6, "changing_bonds_ang": ["Si–O 2.07", "O–H 1.28", "O–H 1.15"]}]}, "starts_in_the_search": 9407, "doubts": ["Some of these results are doubtful; see the notes after them."], "series": ["A bond on an edge of a ten-atom cage cut from silicon and capped with H, as on a (100) face, in which what changes is the centre's groups", "Si(OH)F–Si on an edge of a ten-atom cage cut from silicon and capped with H, as on a (100) face with each etchant"], "structures_ang": {"the separate cluster": ["O 1.305 3.374 -0.833", "Si 0.378 2.084 -1.282", "F -0.307 2.451 -2.728", "Si 1.627 0.115 -1.586", "Si 2.592 -0.420 0.487", "Si 0.909 -0.690 2.102", "Si -0.546 -2.404 1.425", "Si -1.532 -1.852 -0.633", "Si 0.149 -1.584 -2.251", "Si -2.754 0.138 -0.391", "Si -1.330 1.868 0.309", "Si -0.308 1.303 2.346", "H 2.168 3.522 -1.252", "H 2.679 0.344 -2.618", "H 3.526 0.664 0.897", "H 3.372 -1.682 0.364", "H 1.534 -1.048 3.409", "H 0.208 -3.681 1.294", "H -1.606 -2.597 2.453", "H -2.453 -2.946 -1.059", "H -0.456 -1.234 -3.565", "H 0.896 -2.862 -2.410", "H -3.392 0.508 -1.685", "H -3.831 -0.058 0.618", "H -2.070 3.157 0.424", "H -1.351 1.124 3.393", "H 0.595 2.406 2.774"], "the reactants' complex": ["O -1.062 0.021 2.388", "Si -0.803 1.000 1.148", "F -1.626 2.416 1.390", "Si -1.637 0.157 -0.899", "Si -0.389 -1.698 -1.613", "Si 1.885 -1.131 -1.738", "Si 2.115 0.524 -3.386", "Si 0.849 2.410 -2.794", "Si -1.408 1.810 -2.551", "Si 1.684 3.239 -0.764", "Si 1.464 1.620 0.920", "Si 2.658 -0.309 0.322", "O -0.091 0.443 4.660", "Cl 1.503 -0.156 4.579", "O -3.588 -1.051 2.543", "O -0.350 -2.574 2.283", "O -2.744 -3.514 1.364", "H -0.485 0.269 3.705", "H -3.074 -0.224 -0.769", "H -0.851 -2.106 -2.970", "H -0.586 -2.860 -0.706", "H 2.679 -2.334 -2.125", "H 3.547 0.910 -3.532", "H 1.653 -0.012 -4.698", "H 0.977 3.452 -3.854", "H -1.925 1.311 -3.857", "H -2.203 3.017 -2.186", "H 0.938 4.469 -0.375", "H 3.114 3.620 -0.942", "H 1.993 2.165 2.204", "H 2.483 -1.357 1.367", "H 4.114 -0.016 0.215", "H -2.697 -0.623 2.523", "H -3.431 -1.917 2.112", "H 0.439 -2.652 1.727", "H -0.561 -1.601 2.297", "H -1.824 -3.247 1.614", "H -2.760 -3.470 0.397"], "held point 1": ["O 0.497 2.802 -2.135", "Si 1.028 1.433 -1.359", "F 2.405 1.266 -2.299", "Si 2.029 1.477 0.769", "Si 0.655 0.628 2.463", "Si -0.229 -1.457 1.847", "Si 1.600 -2.919 1.641", "Si 3.049 -2.145 -0.039", "Si 3.837 -0.018 0.579", "Si 1.856 -2.110 -2.064", "Si 0.030 -0.641 -1.878", "Si -1.357 -1.510 -0.208", "O -1.038 1.922 0.028", "Cl -0.955 3.528 0.605", "O -3.008 1.992 -1.772", "O -5.050 0.968 -0.276", "O -3.107 1.199 1.800", "H -0.313 3.198 -1.782", "H 2.551 2.829 1.124", "H 1.521 0.359 3.650", "H -0.390 1.581 2.909", "H -1.127 -1.958 2.929", "H 1.127 -4.291 1.301", "H 2.334 -3.004 2.936", "H 4.201 -3.086 -0.165", "H 4.548 -0.156 1.883", "H 4.833 0.462 -0.420", "H 1.378 -3.494 -2.345", "H 2.751 -1.710 -3.185", "H -0.695 -0.562 -3.181", "H -1.618 -2.944 -0.530", "H -2.672 -0.828 -0.161", "H -2.247 1.944 -1.122", "H -2.728 1.467 -2.536", "H -5.158 0.030 -0.492", "H -4.351 1.293 -0.898", "H -2.338 1.382 1.212", "H -3.848 1.074 1.172"], "intermediate 1": ["O -1.861 1.050 2.345", "Si -1.028 0.356 1.040", "F -1.880 1.468 -0.058", "Si -1.938 -1.567 0.025", "Si -2.404 -1.027 -2.210", "Si -0.450 -0.281 -3.281", "Si 1.101 -2.044 -3.265", "Si 1.611 -2.623 -1.048", "Si -0.379 -3.321 -0.018", "Si 2.576 -0.752 -0.008", "Si 1.037 1.014 0.026", "Si 0.553 1.552 -2.208", "O 0.112 -0.480 2.186", "Cl -0.521 -1.520 3.443", "O -0.254 3.114 3.334", "O 1.788 1.186 3.682", "O -1.050 4.116 0.758", "H -2.632 1.565 2.064", "H -3.196 -2.039 0.681", "H -3.468 0.013 -2.303", "H -2.899 -2.220 -2.958", "H -0.762 0.078 -4.697", "H 2.341 -1.636 -3.986", "H 0.539 -3.226 -3.979", "H 2.587 -3.754 -1.053", "H -0.091 -3.848 1.343", "H -0.921 -4.459 -0.818", "H 3.044 -1.103 1.361", "H 3.788 -0.382 -0.799", "H 1.663 2.195 0.687", "H 1.811 1.865 -2.950", "H -0.318 2.755 -2.307", "H 0.589 2.624 3.452", "H -0.889 2.392 3.131", "H -1.412 3.288 0.392", "H 2.641 1.246 3.227", "H -0.687 3.852 1.630", "H 1.258 0.557 3.141"], "saddle 1": ["O -1.944 0.942 2.327", "Si -1.041 0.332 1.029", "F -1.842 1.450 -0.062", "Si -1.893 -1.621 0.033", "Si -2.376 -1.109 -2.205", "Si -0.433 -0.353 -3.287", "Si 1.131 -2.104 -3.261", "Si 1.666 -2.655 -1.042", "Si -0.307 -3.349 0.024", "Si 2.636 -0.765 -0.040", "Si 1.074 0.975 0.002", "Si 0.551 1.500 -2.231", "O 0.218 -0.314 2.085", "Cl -0.221 -1.420 3.506", "O -0.540 3.133 3.383", "O 1.724 1.482 3.668", "O -1.075 4.120 0.777", "H -2.761 1.383 2.047", "H -3.141 -2.101 0.701", "H -3.448 -0.078 -2.295", "H -2.866 -2.312 -2.939", "H -0.752 -0.006 -4.705", "H 2.363 -1.698 -3.996", "H 0.569 -3.297 -3.956", "H 2.647 -3.782 -1.044", "H -0.006 -3.832 1.398", "H -0.843 -4.513 -0.742", "H 3.127 -1.092 1.326", "H 3.830 -0.396 -0.858", "H 1.674 2.173 0.657", "H 1.800 1.826 -2.981", "H -0.336 2.691 -2.323", "H 0.343 2.723 3.512", "H -1.102 2.362 3.149", "H -0.817 3.855 1.688", "H 1.274 0.825 3.092", "H -1.409 3.295 0.381", "H 2.526 1.730 3.184"], "the products' complex": ["O -0.258 2.651 1.321", "Si -0.536 1.831 -0.058", "F -1.666 2.711 -0.821", "Si 1.355 1.657 -1.410", "Si 0.830 0.694 -3.484", "Si 0.306 -1.586 -3.298", "Si 2.122 -2.689 -2.300", "Si 2.455 -1.864 -0.127", "Si 2.971 0.423 -0.233", "Si 0.536 -2.279 1.160", "Si -1.358 -1.268 0.209", "Si -1.629 -1.958 -2.022", "O -1.213 0.389 0.250", "Cl -1.842 -0.247 4.335", "O -2.621 3.783 2.467", "O 0.647 1.264 3.345", "O -3.694 1.192 2.299", "H 0.121 2.139 2.105", "H 1.863 3.043 -1.620", "H 2.010 0.833 -4.382", "H -0.303 1.441 -4.097", "H 0.089 -2.126 -4.672", "H 1.857 -4.153 -2.244", "H 3.349 -2.473 -3.116", "H 3.613 -2.568 0.498", "H 3.105 0.984 1.140", "H 4.282 0.580 -0.922", "H 0.292 -3.749 1.183", "H 0.749 -1.814 2.556", "H -2.578 -1.609 0.985", "H -2.791 -1.254 -2.633", "H -1.919 -3.420 -2.020", "H -1.749 3.558 2.088", "H -3.088 2.917 2.448", "H -0.126 0.729 3.670", "H 1.302 0.612 3.049", "H -3.382 0.920 1.423", "H -3.102 0.707 2.929"], "saddle 2": ["O -2.296 -0.756 -1.231", "Si -1.317 0.470 -0.746", "F -1.850 1.967 -1.161", "Si -1.993 0.553 1.545", "Si -1.600 -1.496 2.616", "Si 0.694 -1.968 2.533", "Si 1.864 -0.293 3.687", "Si 1.404 1.808 2.745", "Si -0.905 2.209 2.798", "Si 2.088 1.802 0.503", "Si 1.012 0.117 -0.728", "Si 1.387 -1.965 0.293", "O -0.692 0.606 -3.098", "Cl -1.997 0.883 -4.169", "O -1.738 -2.654 -3.069", "O 0.426 -1.488 -4.239", "O 0.711 2.893 -3.257", "H -2.069 -1.341 -2.001", "H -3.464 0.826 1.608", "H -2.354 -2.592 1.942", "H -2.046 -1.462 4.038", "H 0.986 -3.296 3.150", "H 1.465 -0.298 5.123", "H 3.329 -0.562 3.628", "H 2.144 2.866 3.495", "H -1.176 3.561 2.231", "H -1.382 2.216 4.210", "H 1.795 3.128 -0.113", "H 3.561 1.591 0.425", "H 1.662 0.066 -2.065", "H 0.660 -3.024 -0.464", "H 2.841 -2.287 0.222", "H -2.420 -2.740 -3.752", "H -0.928 -2.350 -3.552", "H 1.261 -1.694 -3.793", "H 0.092 -0.647 -3.797", "H 0.186 2.048 -3.174", "H 0.661 3.303 -2.381"]}, "notes_on_the_results": {"doubts": ["The highest point of the climb is held point 1, and no saddle, so the barrier is only a rough one."]}, "run_times": ["search by a learned potential (OrbMol-v2) plus a model of solvation (38 atoms): 1,019 s on 32 vCPUs (AMD EPYC).", "convergence of saddles, with the descents to their ends, by B3LYP-D4 in C-PCM water, in PySCF, 6 runs (38 atoms): 1,796 to 3,231 s each on 32 vCPUs (AMD EPYC, Intel Xeon).", "relaxation of the lowest candidates by B3LYP-D4 in C-PCM water, in PySCF, 3 runs (38 atoms): 1,470 to 1,757 s each on 32 vCPUs (AMD EPYC).", "vibrations by B3LYP-D4 in C-PCM water, in PySCF, 20 runs (27 to 38 atoms): 934 to 3,339 s each on 32 vCPUs (AMD EPYC, Intel Xeon).", "def2-TZVPD single points in PySCF, in four functionals in SMD water, and in ωB97M-V also in C-PCM and a vacuum, 10 runs (38 atoms): 857 to 2,125 s each on 16 vCPUs (AMD EPYC, Intel Xeon).", "search by a learned potential (OrbMol-v2) plus a model of solvation, 5 runs (11 to 38 atoms): 46 to 1,240 s each on 16 vCPUs (AMD EPYC, Intel Xeon).", "relaxed scan of a bond by B3LYP-D4 in C-PCM water, in PySCF (38 atoms): 4,336 s on 32 vCPUs (Intel Xeon).", "relaxation of the lowest candidates by B3LYP-D4 in C-PCM water, in PySCF, 2 runs (27 to 28 atoms): 264 to 697 s each on 16 vCPUs (AMD EPYC).", "relaxation of the lowest candidates by B3LYP-D4 in C-PCM water, in PySCF, 3 runs (2 to 11 atoms): 16 to 142 s each on 4 vCPUs (AMD EPYC, Intel Xeon).", "vibrations by B3LYP-D4 in C-PCM water, in PySCF, 3 runs (2 to 11 atoms): 7 to 135 s each on 4 vCPUs (AMD EPYC).", "search by a learned potential (OrbMol-v2) plus a model of solvation, 2 runs (2 to 3 atoms): 9 to 51 s each on 4 vCPUs (AMD EPYC).", "def2-TZVPD single points in PySCF, in four functionals in SMD water, and in ωB97M-V also in C-PCM and a vacuum, 2 runs (27 to 28 atoms): 542 to 687 s each on 8 vCPUs (AMD EPYC, Intel Xeon).", "def2-TZVPD single points in PySCF, in four functionals in SMD water, and in ωB97M-V also in C-PCM and a vacuum, 3 runs (2 to 11 atoms): 9 to 129 s each on 4 vCPUs (AMD EPYC)."]}